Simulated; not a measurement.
{"formula": "Be2SnSiP4", "space_group": "I-4", "property": "Bader charges", "method": {"name": "r²SCAN, with Bader's analysis of the density", "program": "our DFT code", "known_error": "In our tests on over 100 crystals, our DFT code's and VASP's mean charges of an element differed by 0.01 e in the median, and by about 0.3 e at most, in perchlorates, where our DFT code's match a calculation with all the electrons."}, "notes": ["A Bader charge is not an oxidation state: in a salt it's usually smaller, and in an alloy it also counts how the atoms share the space.", "Our own script averages the atoms' charges, and gives any maximum of the density on a bond between two like atoms of a non-metal or metalloid to those atoms.", "The values leave out spin–orbit coupling.", "The remaining notes are on the crystal's structure and ground state.", "The gap in r²SCAN is typically 20 to 30% too narrow, by our tests."], "structure": {"cell": {"a": 5.262, "c": 10.539}, "sites": [["Be", "2a", 0, 0, 0], ["Be", "2c", 0, 0.5, 0.25], ["Sn", "2b", 0, 0, 0.5], ["Si", "2d", 0, 0.5, 0.75], ["P", "8g", 0.2187, 0.2283, 0.1327]], "relaxed_in": "r²SCAN", "starting_structure": "a calculated one from the Open Quantum Materials Database"}, "values": {"mean_charges_e": {"Be": 1.6, "Sn": 1.03, "Si": 2.07, "P": -1.58}, "mean_basin_volumes_Å3": {"Be": 2.4, "Sn": 20.5, "Si": 9.0, "P": 27.9}}, "ground_state": {"method": "r²SCAN", "program": "our DFT code", "energy_above_hull_meV_per_atom": 18, "magnetic_order": "none"}, "run_times": {"this_property": ["Our DFT code, r²SCAN single point with Bader charges (8 atoms, 245 k-points): 13 s on 4 vCPUs (AMD EPYC)."]}}